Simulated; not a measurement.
{"formula": "MoN", "space_group": "P6_3mc", "property": "the elastic constants, and the bulk, shear and Young's moduli", "method": {"name": "small strains, starting from the crystal as relaxed in r²SCAN+D3", "program": "our DFT code", "run_in": "r²SCAN+D3", "as_run": ["Our DFT code strained the relaxed crystal, in r²SCAN+D3."], "in_general": "The cell is strained slightly along each independent direction, its atoms are relaxed, and the elastic constants are read from the stresses, in the ground state's own method and magnetic order. The moduli are Hill's means for a dense polycrystal at 0 K. They say how a perfect crystal gives at first, and nothing of when it yields or breaks. Our DFT code, VASP or ABINIT gives the forces and stresses, and our own scripts fit the constants to them. Outside our DFT code they also relax the atoms, and they correct VASP's stress for its cutoff."}, "notes": ["Our DFT code strained the relaxed crystal, in r²SCAN+D3."], "caution": "Some of these results are doubtful; see the notes after them.", "structure": {"cell": {"a": 5.714, "c": 5.625}, "sites": [["Mo", "2a", 0, 0, 0], ["Mo", "6c", 0.4862, 0.5138, 0.0059], ["N", "2b", "1/3", "2/3", 0.7307], ["N", "6c", 0.1665, 0.8335, 0.2625]], "relaxed_in": "r²SCAN+D3", "starting_structure": "a measured one from the Crystallography Open Database"}, "values": {"bulk_modulus_in_GPa": 369, "shear_modulus_in_GPa": 210, "Young's_modulus_in_GPa": 529}, "notes_on_the_results": {"notes": ["Elastic constants in GPa (atoms relaxed under strains of about 2%, x along a and y in the plane of a and b): C₁₁ = 565, C₁₂ = 256, C₁₃ = 231, C₃₃ = 774, C₄₄ = 266.", "A polycrystal, by Hill's mean: bulk modulus 369 GPa, shear modulus 210 GPa, Young's modulus 529 GPa, Poisson's ratio 0.26.", "A strain moves atoms by up to 0.12 Å, so a constant may depend on the strain's size."]}, "run_times": {"this_calculation": ["Our DFT code, r²SCAN+D3 relaxation in a fixed cell for the elastic constants, 11 runs (16 atoms, 12×12×12 k-mesh): from 37 s (3 steps) to 10 min (16 steps) on 16 vCPUs (AMD EPYC), summing to 40 min.", "Our DFT code, r²SCAN+D3 single point for the elastic constants (16 atoms, 12×12×12 k-mesh): 13 s on 16 vCPUs (AMD EPYC).", "Together these used 11 vCPU-hours."]}}